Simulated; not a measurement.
{"formula": "BiMgO(PO4)", "space_group": "P2_1/c", "property": "refractive index and optical absorption", "method": {"name": "r²SCAN with spin–orbit coupling, by independent particles, with the shift that would give HSE06's gap without the coupling, and without excitons, local fields or phonons", "program": "dft", "known_error": "In our tests it missed 15 measured gaps of compounds of Tl, Pb or Bi by 0.4 eV on average, mostly too low, and eight refractive indices were 4% too high."}, "notes": ["Each transition is smeared by 0.1 eV, which limits how well an onset is placed.", "The remaining notes are on the crystal's structure and ground state.", "With spin–orbit coupling a gap in r²SCAN is usually too narrow, so it needn't be nearer the real one than the gap without."], "values": {"refractive_index_at_long_wavelengths": 1.89, "electronic_permittivity": 3.59, "refractive_index_at_589_nm": 1.94, "refractive_index_at_589_nm_by_polarisation": {"at 43° from c": 1.9, "at 20° from a": 1.95, "along b": 1.96}, "birefringence_at_long_wavelengths": 0.056, "birefringence_at_589_nm": 0.061, "abbe_number": 31, "onset_of_direct_absorption_at_1_per_μm_eV": 4.89, "onset_above_band_gap_eV": 0.11, "onset_of_direct_absorption_at_10_per_μm_eV": 5.07, "direct_absorption_at_589_nm_per_μm": 0, "efficiency_of_an_ideal_solar_cell_0.5_μm_thick_by_direct_absorption_percent": 0.0}, "structure": {"cell": {"a": 5.245, "b": 11.228, "c": 7.515, "beta": 113.67}, "sites": [["Bi", "4e", 0.0754, 0.0977, 0.1897], ["Mg", "4e", 0.4426, 0.084, 0.8141], ["P", "4e", 0.199, 0.6515, 0.9781], ["O", "4e", 0.1185, 0.1711, 0.6142], ["O", "4e", 0.2389, 0.025, 0.9846], ["O", "4e", 0.28, 0.5793, 0.1669], ["O", "4e", 0.2958, 0.5827, 0.838], ["O", "4e", 0.3304, 0.7233, 0.5178]], "relaxed_in": "r²SCAN", "starting_structure": "a guess, made by putting other elements into another crystal's structure, and relaxing or resizing it with learned potentials"}, "ground_state": {"method": "r²SCAN", "program": "dft", "energy_above_hull_meV_per_atom": 0, "magnetic_order": "none"}, "notes_on_the_results": {"notes": ["Every transition is moved up by 0.86 eV, which without the coupling would make the least direct gap 5.48 eV, as in HSE06. The coupling narrows r²SCAN's least direct gap by 0.61 eV, to 4.01 eV, which the shift makes 4.87 eV. It narrows r²SCAN's band gap by 0.58 eV, and the same change turns the 5.36 eV in HSE06 into 4.78 eV.", "The polarisations' onsets lie close together: their spread, from where one reaches 1 per μm to where all do, is 0.04 eV.", "Up to 12 eV, the mean ε₂, smoothed by 0.1 eV, has peaks of 3.6 at 5.7 eV and 3.9 at 7.9 eV.", "Without the coupling, by the same functional and shift, absorption would reach 1 per μm at 5.53 eV, which is 0.17 eV above its band gap of 5.36 eV; the spread between polarisations would be 0.11 eV; the index at 589 nm would be 1.90; the Abbe number would be 37.2; a film's efficiency would be 0.0%.", "The remaining notes are on the crystal's structure and ground state.", "Without spin–orbit coupling, a wide gap in r²SCAN of an oxide of Bi is typically within about 10% of the measured edge of absorption."]}, "run_times": {"this_property": ["r²SCAN single point (32 atoms, 24 k-points): 20 s on 4 vCPUs (AMD EPYC).", "HSE06 single point with band energies (32 atoms, 12 k-points, bands at 11 k-points): 50 s on 16 vCPUs (AMD EPYC).", "r²SCAN+SOC single point with band energies (32 atoms, 24 k-points, with a search for the band edges over many further k-points): 32 s on 16 vCPUs (AMD EPYC).", "r²SCAN+SOC single point with independent-particle optics (32 atoms, 72 k-points, 576-point k-mesh for the optics, 180 empty bands): 65 min on 32 vCPUs (AMD EPYC).", "r²SCAN single point with independent-particle optics, 2 runs (32 atoms, 90 empty bands): 3.8 min (72 k-points, 576-point k-mesh for the optics) and 4.2 min (48 k-points, k·p interpolation between the k-points) on 16 vCPUs (AMD EPYC).", "Together these used 37 vCPU-hours."]}}